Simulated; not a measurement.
{"material": "amorphous SiO₂/largely crystalline HfO₂ with an oxide layer of 75% Ga and 25% Te", "family": "dipole layers between amorphous silica and largely crystalline hafnia", "design": {"dopant": "Te", "codopant": "Ga", "share": 75}, "added_cations_1e14_per_cm2": {"Ga": 5.44, "Te": 1.81}, "method": "Learned potentials made this structure. NEP89 quenched the two films, and PET-MAD relaxed them, and then, with every mass set to 25 u, melted the middle of the stack at 5000 K, held it at 3200 K for 4.5 ps, cooled it to 1400 K in 9 ps and then to 100 K, and relaxed it. r²SCAN in our DFT code at 500 eV (PAW, Γ point, dipole correction) then relaxed it for up to 12 steps, towards 0.12 eV/Å. Atoms tagged 0 stayed where the potentials put them, and those tagged 2 moved as one body. The undoped stacks' and crystalline oxides' values were calculated beforehand in our DFT code, with the same PAW files. A threshold shift is the vacuum step of a blank, which is the same stack with a layer of HfO₂, less this stack's.", "check_against_measurements": {"summary": "This method missed its check against measured shifts twice. At first, against the stack with no layer, only three of La, Al, Y, Mg and Sc had the right sign, where four were asked. The blank was brought in after that, and Ti, Ta, Sr and three lanthanides were tried, the last with Y standing in for them in the melt. Differences between layers were then 0.32 V off (root mean square), where 0.25 was allowed and predicting no change gives 0.44. Against the blank, ten of the 11 shifts were too negative, and two of the three measured as positive weren't reproduced. The most negative shift was about twice the largest reported for it, and for the four new elements with negative measured shifts, differences were no better than predicting none. So the check supports a large change's direction, and not its size. Most measured doses are unknown, and two values are inferred from abstracts. The other elements, and the gap, thickness and energy, are unchecked.", "properties": {"threshold shift": {"bar": "missed, with differences between layers 0.32 V off, where 0.25 was allowed and predicting no change gives 0.44, and two of three measured positive shifts not reproduced", "least_change_taken_as_resolved": "0.75 V"}}}, "limits": "There is no silicon channel, gate metal or fixed charge, and the layer was put at the interface by hand. The potentials have no explicit long-range electrostatics. PET-MAD's energies favour large dipoles more than r²SCAN's do, so it probably exaggerates differences between layers. The slab's free faces can set its gap. The melt's height is fixed by an assumed volume for each oxide, which the added thickness mostly repeats.", "zero_of_the_shifts": "The blank only adds HfO₂ to HfO₂, which should shift nothing, yet its vacuum step lies 0.26 ± 0.05 V from that of the stack with no layer, for an unknown cause. So the zero of these shifts is unsure by about that much, and those from the blank were mostly more negative than the measured ones. This layer's mean shift is negative from the blank and positive from the stack with no layer, so the calculation doesn't show which way it moves a threshold.", "cells": 128, "threshold_shift_V": {"mean": -0.071, "standard_error": 0.067}, "added_thickness_angstrom": {"mean": 2.45, "standard_error": 0.022}, "slab_gap_r2SCAN_plus_HSE06_opening_eV": {"mean": 4.652, "standard_error": 0.054}, "energy_per_cation_from_crystalline_oxide_eV": {"mean": 0.113, "standard_error": 0.033}, "single_cells_shifts_V": [0.55, 0.5, 0.94, -1.13, -0.08, 0.79, 0.18, 0.3, -0.64, 0.35, -0.31, 0.82, 0.58, 0.01, 0.4, 0.94, -0.96, 0.56, 0.95, 1.12, -0.75, 0.59, 0.96, 0.35, 0.81, -0.33, -0.05, 0.8, -0.53, 0.31, -0.07, 0.16, -0.99, -0.14, 1.07, 0.59, 0.01, 0.39, -0.2, -0.33, -0.77, -0.23, -0.74, -0.75, -0.12, 0.25, -0.44, 1.9, 0.29, 0.22, -1.24, 0.19, 1.35, 0.32, 0.64, -0.71, -1.4, -0.47, 0.38, -0.39, -1.52, -0.38, 0.25, -0.78, -1.17, -0.93, 0.7, 1.12, -0.14, 1.03, -0.46, 0.39, 0.59, 0.2, -1.28, -2.32, 0.19, -0.77, -1.49, -0.19, -1.19, 0.55, -0.33, -1.21, -0.88, -0.7, -0.53, -0.03, 0.15, -0.21, 0.5, -0.76, 0.79, -0.05, -0.34, -0.15, -1.81, -0.01, -0.14, -1.57, -0.17, -1.75, 1.3, -1.65, 0.35, -0.16, -0.21, 0.01, 0.48, -0.49, 0.19, -0.49, 0.67, 0.37, -0.01, -0.04, 0.36, -0.35, 1.33, -0.6, 0.26, 0.08, 0.38, -0.57, 0.14, -0.33, -0.62, 0.44], "report": "Means over 128 cells, each ± its standard error. Learned potentials melted, quenched and relaxed them, and r²SCAN relaxed their middles further.\nThreshold shift from the blank: −0.07 ± 0.07 V. Single cells scatter by 0.75 V, with quartiles of −0.53, −0.04 and +0.39 V.\nThat is a dipole of −0.03 ± 0.02 D for each added cation, counted positive where the hafnia's side is positive.\nFrom the stack with no layer, the shift would be +0.19 ± 0.07 V. The check against measurements didn't settle which zero is better. The two zeros give opposite signs here.\nFormal ionic charges on the same atoms, with no electronic screening, would give −3.21 ± 0.38 V from the blank.\nIn 4 of the cells, HSE06 at fixed atoms moves the shift by −0.03 ± 0.02 V. That isn't included.\nNo measured shift was compared for Ga.\nNo measured shift was compared for Te.\nGa: effective coordination number 4.1, with Ga–O bonds of 1.87 Å. Of its oxygens, 33% also bind Si and 59% Hf. Its depths have a standard deviation of 2.0 Å.\nTe: effective coordination number 3.2, with Te–O bonds of 1.91 Å. Of its oxygens, 22% also bind Si and 54% Hf. Its depths have a standard deviation of 1.5 Å.\nAgainst the stack with no layer, Si–O–Si bridges change by −1.4 ± 0.2 a cell, and oxygens on just one Si by +2.9 ± 0.4. Against the blank, whose HfO₂ itself opens about two bridges, they change by +0.6 ± 0.2 and −1.2 ± 0.4.\nThickness added to the stack with no layer: +2.45 ± 0.02 Å. The melt was held 2.39 Å taller, by an assumed 33.0 Å³ for each added cation with its oxygen, so this thickness mostly repeats an input.\nGap of the whole slab: 4.65 ± 0.05 eV, against 5.09 in the blank. It is r²SCAN's mean of 3.61 eV, plus the 1.05 eV that HSE06 adds in 4 of the cells.\nIn r²SCAN the highest filled state lies 92% on O, with 30% in the two unmelted outer layers. In r²SCAN the lowest empty state lies 45% on O, 33% on Te, 14% on Hf, 6% on Ga, with 13% in the two unmelted outer layers. A state's shares are as our DFT code divides it among the atoms, and another division would give other shares.\nEnergy to take in a cation from Ga₂O₃ (space group 12, relaxed in r²SCAN in VASP) and TeO₂ (space group 61, relaxed in r²SCAN in VASP): +0.11 ± 0.03 eV. It includes what the fast quench leaves in the glass.\nr²SCAN's root mean square force on the melted atoms was 0.18 eV/Å before it relaxed them. The largest force left in a cell has a median of 0.10 eV/Å, and is at most 1.99.", "run_times": ["melt and quench of 2 cells with the learned potential PET-MAD, 64 runs (165 atoms): 2,039 to 6,008 s each on 4 vCPUs (AMD EPYC, Intel Xeon).", "r²SCAN relaxation in our DFT code, 128 runs (165 atoms): 120 to 684 s each on 16 vCPUs (AMD EPYC, Intel Xeon).", "HSE06 single point in our DFT code, 4 runs (165 atoms): 611 to 783 s each on 16 vCPUs (AMD EPYC)."]}